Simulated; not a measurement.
{"material": "amorphous Ga₉Se₉₁", "family": "infrared chalcogenide glasses", "design": {"base": "Se", "second": "Ga", "second_percent": 9, "third": null, "third_percent": 0, "fourth": null, "fourth_percent": 0}, "nominal_atomic_percent": {"Ga": 9.0, "Se": 91.0}, "method": "A learned potential (a NEP) made 4 melts of about 101 atoms at 1400 K. The DFT code then cooled them on r²SCAN+rVV10's own forces, from 1200 to 300 K at 14 K/ps under 0.3 GPa, at Γ, with large-core PAW datasets, a cutoff of 300 eV, a smearing of 0.15 eV, steps of 10 fs and a loose convergence of the electrons. It then relaxed the atoms and the volume at 0 K, with its usual datasets. The load was chosen to bring six trial glasses near their measured densities when a learned potential cooled them. So fast a quench leaves more disorder than a real glass has, and the composition may really crystallise or unmix. The DFT code calculated the cells in r²SCAN+rVV10 at Γ, without spin. A cell counts as relaxed if no force is over 0.15 eV/Å. A learned potential proposes how the ions follow a strain or a field, and directions in which it slides are pinned. That can leave one cell's modulus a fifth too high. The moduli are Voigt's averages, an upper bound. Neighbours are counted within 0.4 Å of the sum of their covalent radii but not across four-membered rings, and their means are over the atoms. The mean bond length averages each kind of bond's median. The formation energy is from the elements' crystals, in the same build and at the same cutoff but on their own k-meshes, with no correction. The electrons' responses are plain r²SCAN's. ε∞ and the Born charges are by perturbation theory, on a shifted 2×2×2 mesh. The spectrum is the DFT code's, of independent electrons on a 2×2×2 mesh, with the empty bands raised by HSE06's shift. Tauc's line is fitted where α is 100,000 to 400,000 per cm. The index is at 1550 nm, from that spectrum alone. The index leaves out the defects' absorption, below the Tauc gap or under 0.25 eV in r²SCAN. From that cut up to the foot of the range of Tauc's fit, or to 0.2 eV above the cut if that is higher, ε₂ is capped by a curve of Tauc's form, (1 − cut/E)², which is scaled to meet the spectrum there, so that ε₂ falls to zero with no step. That shape is a choice. The index's standard error holds the cut and the cap still. A nearly gapless cell's index can be a fifth from the others'. The gap between a cell's HSE06 levels is left out where its gap at Γ in r²SCAN+rVV10 is under 0.25 eV, as such a cell may have a lower state with spin. In plain r²SCAN the mean gap of the cells whose HSE06 gaps are given is 0.75 eV at Γ, but 0.68 eV on the spectrum's mesh, so a gap at Γ can overstate a cell's band gap.", "check_against_measurements": "None of these values has been checked against measurements.", "density_g_per_cm3": {"mean": 4.314, "standard_error": 0.016, "cells": 4}, "youngs_modulus_gpa": null, "refractive_index": {"mean": 2.645, "standard_error": 0.009, "cells": 4}, "static_dielectric_constant": {"mean": 9.471, "standard_error": 0.981, "cells": 2}, "tauc_gap_ev": {"mean": 1.432, "standard_error": 0.023, "cells": 4}, "mean_coordination": {"mean": 2.268, "standard_error": 0.009, "cells": 4}, "mean_bond_length_angstrom": {"mean": 2.373, "standard_error": 0.002, "cells": 4}, "formation_energy_ev_per_atom": {"mean": -0.057, "standard_error": 0.007, "cells": 4}, "reuss_lower_bound_on_youngs_modulus_gpa": null, "neighbours": {"Ga": {"Se": {"number": 4.0, "median_distance_angstrom": 2.41}}, "Se": {"Ga": {"number": 0.392, "median_distance_angstrom": 2.41}, "Se": {"number": 1.706, "median_distance_angstrom": 2.357}}}, "spectrum": {"note": "Near and below the gap it includes the defect states that so fast a quench leaves. There one cell's transition can dominate, and so coarse a mesh can exaggerate it.", "photon_energy_ev": [0.4, 0.9, 1.4, 1.9, 2.4, 2.9, 3.4, 3.9, 4.4], "epsilon_2": [0.0, 2.08, 1.013, 1.404, 3.965, 6.028, 7.462, 7.711, 7.433]}, "each_cells_hse06_gap_between_levels_at_gamma_ev": [null, 1.121, 0.439, 1.83], "hse06_shift_of_the_spectrum_ev": 0.519, "each_cells_refractive_index": [2.634, 2.67, 2.636, 2.64], "notes_on_the_results": {"why_null": "Values of youngs_modulus_gpa and reuss_lower_bound_on_youngs_modulus_gpa that aren't known to be sound are left out.", "remarks": ["Cell 1 gave no response to a field. Its gap in r²SCAN is under 0.25 eV, at Γ or on a 2×2×2 mesh, which is too narrow for a response to a field.", "Cell 3 gave no response to a field. Its gap in r²SCAN is under 0.25 eV, at Γ or on a 2×2×2 mesh, which is too narrow for a response to a field.", "HSE06's highest filled and lowest empty levels at Γ may be a defect's.", "HSE06's shift is how much further apart it puts the six levels on each side of the gap, on average, than r²SCAN does.", "Tauc's line is fitted to the cells' mean r²SCAN spectrum of independent electrons, raised by HSE06's shift, where α is 100,000 to 400,000 cm⁻¹.", "The cells that have a spectrum have a mean density of 4.314 g/cm³.", "The index depends on the place and the shape of its cut. With a linear ramp from 0.2 eV below the cut to 0.2 eV above it, in place of the cap, it would be 2.671."]}, "run_times": ["melt and quench on a learned NEP in LAMMPS, and an anneal on PET-MAD-S 1.6, of which only 4 hot melts are used here, 6 runs (97 to 104 atoms): 726 to 1,216 s each on 4 vCPUs (AMD EPYC, Intel Xeon).", "r²SCAN+rVV10 dynamics in the DFT code, for one of a quench's four stages, 16 runs (98 to 104 atoms): 173 to 256 s each on one H200.", "r²SCAN+rVV10 relaxation, 4 runs (98 to 104 atoms): 227 to 440 s each on 8 vCPUs (AMD EPYC).", "r²SCAN optical spectrum and HSE06 levels in the DFT code, 4 runs (98 to 104 atoms): 124 to 220 s each on 16 vCPUs (AMD EPYC).", "r²SCAN+rVV10 elastic constants in the DFT code, with the ions' moves proposed by the learned potential PET-MAD-S 1.6, 4 runs (98 to 104 atoms): 220 to 1,256 s each on 16 vCPUs (AMD EPYC, Intel Xeon).", "r²SCAN response to a field in the DFT code, 2 runs (98 atoms): 938 to 1,296 s each on 16 vCPUs (Intel Xeon).", "r²SCAN+rVV10 force constants in the DFT code, along moves proposed by the learned potential PET-MAD-S 1.6, 2 runs (98 atoms): 165 to 306 s each on 16 vCPUs (AMD EPYC, Intel Xeon)."]}